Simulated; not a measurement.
{"formula": "Pt7InGe2", "space_group": "I4/mmm", "property": "relaxed structure and formation energy", "method": {"name": "r²SCAN", "program": "our DFT code", "known_error": "On alloys and other crystals with few anions or none in our tests, it missed measured formation enthalpies by 0.05 eV per atom and volumes by 1.5% on average. Its competing phases and elements may have used any of our builds. Put on one zero, their energies agreed within 0.13 meV per atom in nine of ten, but about one magnetic run in fifty ended in another state."}, "notes": ["A learned potential took the relaxation's first steps, and DFT finished it. No distortion of lower symmetry was looked for, except any that an order of spins or orbitals brings, so the crystal may be unstable against one.", "The values with spin–orbit coupling rest on a further run, with no atom moved. All the others leave it out. In our tests on six compounds, our DFT code and VASP differed by 0.01 eV per atom on average in the coupling's effect on the formation energy.", "The hull is built from a list of measured and predicted phases of these elements, in the same method. Most of those were relaxed by a learned potential and then loosely by DFT, which in a few left the potential's cell as it was.", "In our tests the cohesive energies of 22 transition metals missed by 0.4 eV per atom on average, and a compound carries its elements' errors in proportion.", "The states at the Fermi level are averaged over about 0.1 eV.", "A label such as Pt1 counts that element's sites, in the structure's order.", "The formation energy is relative to fcc Pt, tetragonal In and diamond Ge.", "Our list of phases has no other structure of this formula, so none was compared."], "structure": {"cell": {"a": 4.041, "c": 20.078}, "sites": [["Pt", "2a", 0, 0, 0], ["Pt", "4d", 0, 0.5, 0.25], ["Pt", "8g", 0, 0.5, 0.1011], ["In", "2b", 0, 0, 0.5], ["Ge", "4e", 0, 0, 0.1739]], "relaxed_in": "r²SCAN", "before_relaxation": {"source": "a calculated one from the Alexandria database", "space_group": "I4/mmm", "cell": {"a": 4.072, "c": 20.323}, "sites": [["Pt", "2a", 0, 0, 0], ["Pt", "4d", 0, 0.5, 0.25], ["Pt", "8g", 0, 0.5, 0.1009], ["In", "2b", 0, 0, 0.5], ["Ge", "4e", 0, 0, 0.174]]}}, "values": {"formation_energy_eV_per_atom": -0.44, "energy_above_hull_meV_per_atom": 4, "cohesive_energy_eV_per_atom": 5.43, "band_gap_eV": 0.0, "states_at_fermi_level_per_eV_per_atom": 0.34, "unenhanced_sommerfeld_coefficient_mJ_per_K2_per_mol_of_atoms": 0.81, "density_g_per_cm3": 16.47, "volume_Å3_per_atom": 16.39, "magnetic_order": "none", "formation_energy_with_spin_orbit_eV_per_atom": -0.395, "band_gap_with_spin_orbit_eV": 0.0, "states_at_fermi_level_with_spin_orbit_per_eV_per_atom": 0.36, "dimensions_of_bonding": 3, "is_polar": false, "nearest_neighbours_Å": {"Pt–Ge": 2.49, "Pt–In": 2.86}, "neighbours": {"Pt1": "4 In at 2.86 Å and 8 Pt at 2.86 Å [cuboctahedron]", "Pt2": "4 Ge at 2.53 Å and 6 Pt (4 at 2.86 and 2 at 2.99 Å)", "Pt3": "2 Ge at 2.49 Å (108° apart), 7 Pt (6 at 2.86 and 1 at 2.99 Å) and 2 In at 2.86 Å", "In": "12 Pt at 2.86 Å [cuboctahedron]", "Ge": "8 Pt (4 at 2.49 and 4 at 2.53 Å) [cube]"}, "lowest_mixture_of_other_formulas": [{"formula": "Pt5InGe", "space_group": "P4/mmm", "share_of_atoms": 0.7, "formation_energy_eV_per_atom": -0.451, "structure_is_by_analogy": true}, {"formula": "Pt2Ge", "space_group": "I4/mmm", "share_of_atoms": 0.3, "formation_energy_eV_per_atom": -0.428, "structure_is_by_analogy": true}], "energy_above_that_mixture_meV_per_atom": 4}, "notes_on_the_results": {"notes": ["The relaxed crystal is itself among the listed phases, one from Alexandria.", "No lower state came from starting with parallel or opposed spins."]}, "run_times": {"relaxation_and_ground_state": ["The learned potential PET-MAD, first guess at the structure, which DFT may not use (10 atoms): 13 s on 4 vCPUs (AMD EPYC).", "Our DFT code, r²SCAN single point, 6 runs: from 4 s (10 atoms, 200 k-points, light settings) to 49 s (20 atoms, 100 k-points, spin-polarised, light settings) on 4 vCPUs, summing to 1.9 min.", "Our DFT code, r²SCAN single point, 4 runs (spin-polarised, light settings): from 6 s (10 atoms, 243 k-points) to 17 s (20 atoms, 100 k-points) on 16 vCPUs (AMD EPYC), summing to 46 s.", "Our DFT code, r²SCAN relaxation (10 atoms, 243 k-points, 6 steps): 4 s on one H100 GPU.", "Our DFT code, r²SCAN single point with band energies (10 atoms, 256 k-points, bands at 157 k-points): 30 s on 4 vCPUs (AMD EPYC).", "Our DFT code, r²SCAN single point with density of states (10 atoms, 147 k-points, 1,176-point k-mesh for the density of states): 14 s on 4 vCPUs (Intel Xeon 6975P-C).", "Our DFT code, r²SCAN+SOC single point with density of states (10 atoms, 147 k-points, 1,176-point k-mesh for the density of states): 44 s on 4 vCPUs (Intel Xeon 6975P-C).", "Together these used 26 vCPU-minutes and 4 s of an H100."]}}